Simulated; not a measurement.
{"formula": "BaPt4Al6", "space_group": "P-6m2", "property": "electric field gradients and quadrupole couplings", "method": {"name": "r²SCAN", "program": "dft", "known_error": "These runs use's own PAW data, which differ from the ground state's."}, "notes": ["The gradients are for atoms at rest. Vzz is the tensor's principal value of largest size. A coupling is the size of eQVzz/h, for the isotope's tabulated quadrupole moment Q (Stone, IAEA, INDC(NDS)-0833, 2021). A site's number counts its element's sites in the structure's order.", "Spin–orbit coupling is left out, which can move the gradients at and beside Pt. In our tests it moved some heavy elements' by next to nothing, and Bi's in Bi₂Se₃ by over half."], "caution": "Some of these results are doubtful; see the notes after them.", "values": {"sites": {"Ba": {"Vzz_1e21_V_per_m2": -8.07, "asymmetry": 0.0, "isotope": "137Ba", "quadrupole_coupling_size_MHz": 46.1, "highest_NQR_line_MHz": 23.0}, "Pt1": {"Vzz_1e21_V_per_m2": -21.6, "asymmetry": 0.0, "Vzz_axis": "along c"}, "Pt2": {"Vzz_1e21_V_per_m2": 7.95, "asymmetry": 0.24, "Vzz_axis": "along c"}, "Al1": {"Vzz_1e21_V_per_m2": 0.94, "asymmetry": 0.58, "isotope": "27Al", "quadrupole_coupling_size_MHz": 3.32, "highest_NQR_line_MHz": 0.942}, "Al2": {"Vzz_1e21_V_per_m2": -0.54, "asymmetry": 0.78, "isotope": "27Al", "quadrupole_coupling_size_MHz": 1.93, "highest_NQR_line_MHz": 0.529}}}, "structure": {"cell": {"a": 7.352, "c": 4.124}, "sites": [["Ba", "1a", 0, 0, 0], ["Pt", "1c", "1/3", "2/3", 0], ["Pt", "3k", 0.7948, 0.2052, 0.5], ["Al", "3j", 0.5336, 0.4664, 0], ["Al", "3k", 0.2042, 0.7958, 0.5]], "relaxed_in": "r²SCAN", "starting_structure": "a guess, made by putting other elements into a known structure and scaling its cell"}, "ground_state": {"method": "r²SCAN", "program": "dft", "energy_above_hull_meV_per_atom": 47, "magnetic_order": "none"}, "notes_on_the_results": {"notes": ["At Pt1, a coarser mesh of k-points changes the gradient by 6%.", "At Pt2, a coarser mesh of k-points changes the gradient by 14%.", "By Löwdin's projections in the DFT code, Pt1's d orbitals hold 9.01 electrons, and dxy + dx²−y² − (dxz + dyz)/2 − dz² is +0.01, with z along the axis of Vzz; Pt2's d orbitals hold 9.05 electrons, and dxy + dx²−y² − (dxz + dyz)/2 − dz² is −0.02, with z along the axis of Vzz. These counts move charge from anions to cations, so they compare only between sites with like neighbours, and to about 0.03 electron. A positive imbalance makes Vzz more positive, but uneven p orbitals, which aren't counted, often outweigh it.", "The gradient at Pt1 and Pt2 is what is left of large parts that cancel.", "At Ba, Al1 and Al2, a coarser mesh of k-points may change the gradient by up to a quarter, or by 0.04 × 10²¹ V/m² where it is small.", "We haven't compared a gradient at Pt1 and Pt2 with measurement, so the known error doesn't cover it."]}, "run_times": {"this_property": ["r²SCAN single point with electric field gradients (11 atoms, 1,296 k-points): 36 s on 4 vCPUs (Intel Xeon).", "r²SCAN single point with electric field gradients on a coarser k-mesh as a check (11 atoms, 588 k-points): 32 s on 4 vCPUs (Intel Xeon).", "r²SCAN single point (11 atoms, 588 k-points): 24 s on 4 vCPUs (AMD EPYC).", "Together these used 6.1 vCPU-minutes."]}}